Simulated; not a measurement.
{"formula": "C14H16O", "space_group": "P-1", "property": "spin–orbit splittings at the band edges", "method": {"name": "r²SCAN with spin–orbit coupling", "program": "dft", "known_error": "In our tests on 11 semiconductors with no atom heavier than tellurium, r²SCAN's split-off energies were typically 5% under the measured ones (in Carrier and Wei, arXiv:cond-mat/0403409), while its gaps are usually too narrow, and its spin splittings have had only one test against measurement (Sakano et al., arXiv:1205.3005)."}, "notes": ["The bands, and so the gap, were made self-consistent with spin–orbit coupling, with no atom moved.", "The crystal has an inversion, which with time reversal keeps every level twofold, so no band's spins are split.", "Coordinates of k are in the reciprocal axes of the conventional cell.", "The remaining notes are on the crystal's structure and ground state.", "In a crystal of molecules, the gap in r²SCAN+rVV10 was typically 35 to 45% narrower than by G₀W₀ in our tests."], "values": {"r²SCAN_gap_without_the_coupling_eV": 3.21, "r²SCAN_gap_with_the_coupling_eV": 3.21, "valence_top_at": "zone-boundary point k = (0, 0, 0.5)", "conduction_bottom_at": "near k = (0.29, 0.54, 0.42)", "valence_spin_splitting_meV": 0, "valence_spin_splitting_coefficient_α_eV_Å": 0, "conduction_spin_splitting_meV": 0, "conduction_spin_splitting_coefficient_α_eV_Å": 0}, "structure": {"cell": {"a": 7.245, "b": 7.995, "c": 9.047, "alpha": 83.52, "beta": 80.81, "gamma": 80.62}, "sites": [["C", "2i", 0.1863, 0.0981, 0.1076], ["C", "2i", 0.1853, 0.8922, 0.3393], ["C", "2i", 0.2234, 0.1207, 0.9381], ["C", "2i", 0.2219, 0.9117, 0.1682], ["C", "2i", 0.2421, 0.3971, 0.1214], ["C", "2i", 0.2397, 0.295, 0.8673], ["C", "2i", 0.246, 0.3257, 0.7112], ["C", "2i", 0.2527, 0.4269, 0.9537], ["C", "2i", 0.2665, 0.184, 0.3471], ["C", "2i", 0.2656, 0.4855, 0.6399], ["C", "2i", 0.274, 0.587, 0.8799], ["C", "2i", 0.2802, 0.6166, 0.7251], ["C", "2i", 0.2977, 0.2109, 0.1757], ["C", "2i", 0.306, 0.9967, 0.4044], ["H", "2i", 0.0347, 0.146, 0.1377], ["H", "2i", 0.0351, 0.9353, 0.3768], ["H", "2i", 0.0961, 0.4391, 0.1725], ["H", "2i", 0.1193, 0.2355, 0.3883], ["H", "2i", 0.1328, 0.8393, 0.1218], ["H", "2i", 0.2141, 0.7577, 0.38], ["H", "2i", 0.2339, 0.2212, 0.6487], ["H", "2i", 0.2805, 0.9827, 0.5274], ["H", "2i", 0.2695, 0.5084, 0.5191], ["H", "2i", 0.2854, 0.6908, 0.9437], ["H", "2i", 0.2954, 0.743, 0.6717], ["H", "2i", 0.3302, 0.4772, 0.1604], ["H", "2i", 0.3568, 0.2581, 0.391], ["H", "2i", 0.3691, 0.8588, 0.1296], ["H", "2i", 0.4488, 0.1725, 0.137], ["H", "2i", 0.4557, 0.9488, 0.3706], ["O", "2i", 0.2397, 0.0009, 0.8612]], "relaxed_in": "r²SCAN+rVV10", "starting_structure": "a measured one from the Crystallography Open Database"}, "ground_state": {"method": "r²SCAN+rVV10", "program": "dft", "energy_above_hull_meV_per_atom": 106, "magnetic_order": "none"}, "notes_on_the_results": {"notes": ["Without the coupling, neither edge is a threefold level that lies clear of the other bands, so no split-off energy is given.", "The remaining notes are on the crystal's structure and ground state.", "Its volume ends 7% smaller than in the measured structure from which it began. The calculation leaves out thermal and zero-point expansion."]}, "run_times": {"this_property": ["r²SCAN single point, 2 runs (62 atoms): 7 s (24 k-points) and 15 s (80 k-points) on 16 vCPUs (AMD EPYC).", "r²SCAN single point with band energies, 2 runs (62 atoms, 24 k-points): 11 s (bands at 46 k-points) and 18 s (bands at 107 k-points) on 16 vCPUs (AMD EPYC).", "r²SCAN+SOC single point with band energies (62 atoms, 24 k-points, with a search for the band edges over many further k-points): 18 s on 16 vCPUs (AMD EPYC).", "Together these used 18 vCPU-minutes."]}}